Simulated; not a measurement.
{"formula": "SrPd2F11", "space_group": "I4/mcm", "property": "magnetic moments under pressure", "method": {"name": "r²SCAN, from cells of slightly less and more volume with the shape and atoms relaxed, at 0 K", "program": "dft", "known_error": "In our tests of r²SCAN on three strongly magnetic metals, the net moment's fall with pressure was within 12% of the measured one in two of them, but three times too small in YFe₂, and in 29 crystals whose d ln m/d ln V was 1 or more, another meta-GGA found no magnetic order in half, and typically differed by a factor of two in the rest."}, "notes": ["The remaining notes are on the crystal's structure and ground state.", "Without a U, r²SCAN can turn an insulating oxide or halide with moments into a metal.", "r²SCAN can give a metal moments that are too large, or that the real one lacks, and can choose the wrong order."], "caution": "The crystal's structure or ground state is in some doubt; see the notes after the results.", "structure": {"cell": {"a": 8.934, "c": 10.621}, "sites": [["Sr", "4a", 0, 0, 0.25], ["Pd", "8h", 0.158, 0.658, 0], ["F", "4d", 0, 0.5, 0], ["F", "8h", 0.3025, 0.8025, 0], ["F", "32m", 0.0544, 0.2336, 0.3738]], "relaxed_in": "r²SCAN", "starting_structure": "a calculated one from the Alexandria database"}, "values": {"log_moment_slope_with_log_volume": 0.0, "hydrostatic_bulk_modulus_GPa": 47.7}, "ground_state": {"method": "r²SCAN", "program": "dft", "energy_above_hull_meV_per_atom": 32, "magnetic_order": "ferromagnetic", "kind_of_order_is_decided_in_this_method": false}, "notes_on_the_results": {"notes": ["With 2% less and more volume (steps of 0.02 in ln V), and the shape and atoms relaxed, in the same magnetic order, the pressure changes by +1.00 and −0.90 GPa, which is a bulk modulus of 47.7 GPa. Each 1% of volume changes a by 0.22% and c by 0.56%.", "The integral of the spin density's size, which is 0.07 μB per atom, changes by 0.00% when squeezed and by 0.00% when stretched, so d ln m/d ln V is 0.00. The net moment doesn't change.", "The remaining notes are on the crystal's structure and ground state.", "The magnetic order is undecided, since the lowest states are too close to rank with confidence.", "The ground state's Fermi level lies about 0.1 eV below a gap of about 1.6 eV, with 2 holes between them for every 28 atoms."]}, "run_times": {"this_property": ["r²SCAN relaxation in a fixed cell, 5 runs (28 atoms, 6×6×6 k-mesh, spin-polarised): from 29 s (3 steps) to 61 s (4 steps) on 16 vCPUs (AMD EPYC), summing to 3.6 min."]}}